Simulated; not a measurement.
{"formula": "Sc3HfZn4", "space_group": "P4/mmm", "property": "electric field gradients and quadrupole couplings", "method": {"name": "r²SCAN", "program": "dft", "known_error": "In our tests on 74 crystals, 83 quadrupole couplings of various elements lay typically 10% from the measured ones, and within 25% four times in five, though small ones can be far off."}, "notes": ["The gradients are for atoms at rest. Vzz is the tensor's principal value of largest size. A coupling is the size of eQVzz/h, for the isotope's tabulated quadrupole moment Q (Stone, IAEA, INDC(NDS)-0833, 2021). A site's number counts its element's sites in the structure's order.", "Spin–orbit coupling is left out, which can move the gradients at and beside Hf. In our tests it moved some heavy elements' by next to nothing, and Bi's in Bi₂Se₃ by over half."], "caution": "Some of these results are doubtful; see the notes after them.", "structure": {"cell": {"a": 3.305, "c": 13.361}, "sites": [["Sc", "1a", 0, 0, 0], ["Sc", "2g", 0, 0, 0.2517], ["Hf", "1b", 0, 0, 0.5], ["Zn", "2h", 0.5, 0.5, 0.1275], ["Zn", "2h", 0.5, 0.5, 0.3771]], "relaxed_in": "r²SCAN", "starting_structure": "a calculated one from the Alexandria database"}, "values": {"sites": {"Sc1": {"Vzz_1e21_V_per_m2": -0.31, "asymmetry": 0.0, "Vzz_axis": "along c", "isotope": "45Sc", "quadrupole_coupling_size_MHz": 1.65, "highest_NQR_line_MHz": 0.353}, "Sc2": {"Vzz_1e21_V_per_m2": -0.6, "asymmetry": 0.0, "Vzz_axis": "along c", "isotope": "45Sc", "quadrupole_coupling_size_MHz": 3.19, "highest_NQR_line_MHz": 0.685}, "Hf": {"Vzz_1e21_V_per_m2": 6.38, "asymmetry": 0.0, "isotope": "177Hf", "quadrupole_coupling_size_MHz": 520, "highest_NQR_line_MHz": 111}, "Zn1": {"Vzz_1e21_V_per_m2": -0.45, "asymmetry": 0.0, "isotope": "67Zn", "quadrupole_coupling_size_MHz": 1.34, "highest_NQR_line_MHz": 0.402}, "Zn2": {"Vzz_1e21_V_per_m2": 0.33, "asymmetry": 0.0, "isotope": "67Zn", "quadrupole_coupling_size_MHz": 0.972, "highest_NQR_line_MHz": 0.292}}}, "ground_state": {"method": "r²SCAN", "program": "dft", "energy_above_hull_meV_per_atom": 11, "magnetic_order": "none"}, "notes_on_the_results": {"notes": ["At Hf, Zn1 and Zn2, a coarser mesh of k-points may change the gradient by up to a quarter, or by 0.04 × 10²¹ V/m² where it is small."]}, "run_times": {"this_property": ["r²SCAN single point with electric field gradients (8 atoms, 2,646 k-points): 25 s on 16 vCPUs (AMD EPYC).", "r²SCAN single point with electric field gradients (8 atoms, 1,350 k-points): 48 s on 4 vCPUs (AMD EPYC).", "Together these used 9.9 vCPU-minutes."]}}